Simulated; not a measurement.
{"material": "amorphous HfZnO₃ on GaN", "family": "amorphous insulators on GaN and silicon carbide", "design": {"channel": "GaN", "host": "Zn", "guest": "Hf", "share": 0.5, "nitrogen": 0}, "what": "one periodic stack of amorphous HfZnO₃ and GaN(0001), with two interfaces", "formula": "Ga120Hf24Zn24H18N120O81", "method": "Quenched from the melt with the learned potential PET-MAD, and partly relaxed in r²SCAN with the channel's inner planes held. The barriers use this stack's line-up, HSE06 edges for the channel, and dielectric-dependent PBE0 edges for the vibrating glass. The channel is two mirrored halves, whose backs are capped with hydrogen and face each other across a gap.", "check_against_measurements": {"summary": "Barriers for holes were compared with 18 photoemission values from three groups, mostly of simple oxides on GaN. A change of insulator within one group's values was 0.63 eV off, against 1.03 eV for predicting no change, but among the metal oxides alone it was hardly better than predicting no change. Barriers for electrons failed the same check (1.6 eV off, no better than no change), and oxynitrides, the interface's own dipole and the other properties are unchecked.", "properties": {"barrier for holes": {"bar": "missed, with an error in a change of 0.63 eV, where 0.5 was allowed and predicting no change gives 1.03", "least_change_taken_as_resolved": "0.65 eV"}}, "failed": {"barrier for electrons": "an error in a change of 1.63 eV, against a bar of 0.50 and 1.60 for predicting no change"}}, "known_limit": "Against 12 measured cases on GaN and SiC, ten of this method's conduction edges were within about 0.8 eV, as often high as low. MgO's was about 3 eV too low, and that of an oxide of Al and Ti 1.5 eV too high. So a change in the barrier for electrons between insulators was no better than predicting none.", "caveats": ["By our own rule, a cell is partly crystallised if its cations' strongest Bragg peak is over half a perfect crystal's. Glassy ones have 0.15 to 0.4 of it, and some lie between.", "The hybrid's gaps of these glasses can miss those of real films by about 2 eV either way. Silica's is 9.9 eV against a measured 8.9 (Afanas'ev and Stesmans, 2000), and MgO's barriers on GaN are 2.3 eV for holes and 0.1 for electrons, against a measured 1.2 and 2.8 (Supardan and colleagues, 2019)."], "against_photoemission": "This very pair wasn't compared. In the check's HfO₂ on GaN, the barrier for holes is 0.31 eV above the median of 2 series of measurements (whose values span 1.3 eV). In the check's ZnO on GaN, the barrier for holes is 0.71 eV below one group's measured value. This design may miss by another amount.", "quench_ps": 14.4, "partly_crystallised": false, "strongest_bragg_peak_of_the_cations": 0.264, "barriers_ev": {"electrons": 0.962, "holes": 0.893}, "r2scan_gap_at_one_k_point_ev": 2.408, "largest_force_left_ev_angstrom": 0.331, "structure_from_learned_potential": {"lattice_angstrom": [[9.567, 5.524, 0.0], [-9.567, 5.524, 0.0], [0.0, 0.0, 46.404]], "sites_fractional": [["Ga", 0.9935, 0.4958, 0.6066], ["Ga", 0.1647, 0.8313, 0.604], ["Ga", 0.0008, 0.9973, 0.603], ["Ga", 0.1641, 0.3304, 0.6043], ["Ga", 0.3328, 0.6654, 0.6041], ["Ga", 0.3321, 0.1638, 0.6046], ["Ga", 0.4978, 0.4974, 0.6051], ["Ga", 0.664, 0.83, 0.6036], ["Ga", 0.5, 0.9989, 0.6037], ["Ga", 0.6661, 0.3321, 0.6039], ["Ga", 0.8312, 0.6644, 0.6041], ["Ga", 0.831, 0.1612, 0.6025], ["N", 0.1631, 0.6622, 0.592], ["N", 0.332, 0.9986, 0.5907], ["N", 0.1669, 0.1653, 0.5907], ["N", 0.3316, 0.4972, 0.5909], ["N", 0.4988, 0.8316, 0.59], ["N", 0.4975, 0.331, 0.5911], ["N", 0.6637, 0.6629, 0.5911], ["N", 0.8327, 0.9943, 0.5901], ["N", 0.6651, 0.1657, 0.5902], ["N", 0.831, 0.499, 0.5905], ["N", 0.9976, 0.8299, 0.5901], ["N", 0.999, 0.3323, 0.5911], ["Ga", 0.1658, 0.6656, 0.5493], ["Ga", 0.3332, 1.0, 0.5486], ["Ga", 0.1671, 0.1668, 0.5485], ["Ga", 0.3334, 0.4996, 0.5488], ["Ga", 0.4999, 0.8331, 0.5483], ["Ga", 0.4997, 0.3332, 0.5488], ["Ga", 0.6663, 0.666, 0.5487], ["Ga", 0.8332, 0.999, 0.5482], ["Ga", 0.6662, 0.1667, 0.5483], ["Ga", 0.8334, 0.5, 0.5487], ["Ga", 0.9996, 0.8327, 0.5483], ["Ga", 0.0003, 0.334, 0.5489], ["N", 0.0, 0.5, 0.5349], ["N", 0.1667, 0.8333, 0.5349], ["N", 0.0, 0.0, 0.5349], ["N", 0.1667, 0.3333, 0.5349], ["N", 0.3333, 0.6667, 0.5349], ["N", 0.3333, 0.1667, 0.5349], ["N", 0.5, 0.5, 0.5349], ["N", 0.6667, 0.8333, 0.5349], ["N", 0.5, 0.0, 0.5349], ["N", 0.6667, 0.3333, 0.5349], ["N", 0.8333, 0.6667, 0.5349], ["N", 0.8333, 0.1667, 0.5349], ["Ga", 0.0, 0.5, 0.4927], ["Ga", 0.1667, 0.8333, 0.4927], ["Ga", 0.0, 0.0, 0.4927], ["Ga", 0.1667, 0.3333, 0.4927], ["Ga", 0.3333, 0.6667, 0.4927], ["Ga", 0.3333, 0.1667, 0.4927], ["Ga", 0.5, 0.5, 0.4927], ["Ga", 0.6667, 0.8333, 0.4927], ["Ga", 0.5, 0.0, 0.4927], ["Ga", 0.6667, 0.3333, 0.4927], ["Ga", 0.8333, 0.6667, 0.4927], ["Ga", 0.8333, 0.1667, 0.4927], ["N", 0.1667, 0.6667, 0.4789], ["N", 0.3333, 1.0, 0.4789], ["N", 0.1667, 0.1667, 0.4789], ["N", 0.3333, 0.5, 0.4789], ["N", 0.5, 0.8333, 0.4789], ["N", 0.5, 0.3333, 0.4789], ["N", 0.6667, 0.6667, 0.4789], ["N", 0.8333, 1.0, 0.4789], ["N", 0.6667, 0.1667, 0.4789], ["N", 0.8333, 0.5, 0.4789], ["N", 0.0, 0.8333, 0.4789], ["N", 1.0, 0.3333, 0.4789], ["Ga", 0.1667, 0.6667, 0.4367], ["Ga", 0.3333, 1.0, 0.4367], ["Ga", 0.1667, 0.1667, 0.4367], ["Ga", 0.3333, 0.5, 0.4367], ["Ga", 0.5, 0.8333, 0.4367], ["Ga", 0.5, 0.3333, 0.4367], ["Ga", 0.6667, 0.6667, 0.4367], ["Ga", 0.8333, 1.0, 0.4367], ["Ga", 0.6667, 0.1667, 0.4367], ["Ga", 0.8333, 0.5, 0.4367], ["Ga", 0.0, 0.8333, 0.4367], ["Ga", 1.0, 0.3333, 0.4367], ["N", 0.0, 0.5, 0.4229], ["N", 0.1667, 0.8333, 0.4229], ["N", 0.0, 0.0, 0.4229], ["N", 0.1667, 0.3333, 0.4229], ["N", 0.3333, 0.6667, 0.4229], ["N", 0.3333, 0.1667, 0.4229], ["N", 0.5, 0.5, 0.4229], ["N", 0.6667, 0.8333, 0.4229], ["N", 0.5, 0.0, 0.4229], ["N", 0.6667, 0.3333, 0.4229], ["N", 0.8333, 0.6667, 0.4229], ["N", 0.8333, 0.1667, 0.4229], ["Ga", 0.0, 0.5, 0.3808], ["Ga", 0.1667, 0.8333, 0.3808], ["Ga", 0.0, 0.0, 0.3808], ["Ga", 0.1667, 0.3333, 0.3808], ["Ga", 0.3333, 0.6667, 0.3808], ["Ga", 0.3333, 0.1667, 0.3808], ["Ga", 0.5, 0.5, 0.3808], ["Ga", 0.6667, 0.8333, 0.3808], ["Ga", 0.5, 0.0, 0.3808], ["Ga", 0.6667, 0.3333, 0.3808], ["Ga", 0.8333, 0.6667, 0.3808], ["Ga", 0.8333, 0.1667, 0.3808], ["N", 0.1667, 0.6667, 0.367], ["N", 0.3333, 1.0, 0.367], ["N", 0.1667, 0.1667, 0.367], ["N", 0.3333, 0.5, 0.367], ["N", 0.5, 0.8333, 0.367], ["N", 0.5, 0.3333, 0.367], ["N", 0.6667, 0.6667, 0.367], ["N", 0.8333, 1.0, 0.367], ["N", 0.6667, 0.1667, 0.367], ["N", 0.8333, 0.5, 0.367], ["N", 0.0, 0.8333, 0.367], ["N", 1.0, 0.3333, 0.367], ["H", 0.3333, 1.0, 0.345], ["H", 0.1667, 0.1667, 0.345], ["H", 0.3333, 0.5, 0.345], ["H", 0.5, 0.8333, 0.345], ["H", 0.6667, 0.6667, 0.345], ["H", 0.6667, 0.1667, 0.345], ["H", 0.8333, 0.5, 0.345], ["H", 0.0, 0.8333, 0.345], ["H", 1.0, 0.3333, 0.345], ["Ga", 0.0035, 0.5047, 0.9983], ["Ga", 0.1668, 0.8382, 0.9999], ["Ga", 0.0041, 0.0076, 0.9998], ["Ga", 0.1747, 0.3419, 0.0006], ["Ga", 0.3346, 0.6726, 0.0007], ["Ga", 0.3374, 0.1744, 0.9996], ["Ga", 0.5044, 0.5084, 0.0001], ["Ga", 0.6683, 0.8405, 0.0009], ["Ga", 0.5034, 0.0043, 0.0004], ["Ga", 0.6698, 0.3381, 0.0007], ["Ga", 0.8343, 0.6715, 0.9998], ["Ga", 0.8349, 0.1715, 0.0002], ["N", 0.1655, 0.6714, 0.0139], ["N", 0.3363, 0.0059, 0.0131], ["N", 0.1717, 0.173, 0.014], ["N", 0.3375, 0.5076, 0.0142], ["N", 0.5019, 0.8391, 0.0146], ["N", 0.5027, 0.3396, 0.0136], ["N", 0.6691, 0.6737, 0.0141], ["N", 0.8375, 0.0058, 0.0139], ["N", 0.6689, 0.1702, 0.014], ["N", 0.8364, 0.5046, 0.0137], ["N", 0.0014, 0.8394, 0.0133], ["N", 0.0039, 0.3377, 0.013], ["Ga", 0.1659, 0.6669, 0.0557], ["Ga", 0.3338, 0.0008, 0.0556], ["Ga", 0.1675, 0.1674, 0.0559], ["Ga", 0.3341, 0.5011, 0.0561], ["Ga", 0.5003, 0.834, 0.0562], ["Ga", 0.5003, 0.3341, 0.0558], ["Ga", 0.6671, 0.6674, 0.0559], ["Ga", 0.8342, 0.0007, 0.0559], ["Ga", 0.667, 0.167, 0.0561], ["Ga", 0.8343, 0.5008, 0.0556], ["Ga", 0.0002, 0.834, 0.0556], ["Ga", 0.0006, 0.3343, 0.0555], ["N", 0.0, 0.5, 0.0698], ["N", 0.1667, 0.8333, 0.0698], ["N", 0.0, 0.0, 0.0698], ["N", 0.1667, 0.3333, 0.0698], ["N", 0.3333, 0.6667, 0.0698], ["N", 0.3333, 0.1667, 0.0698], ["N", 0.5, 0.5, 0.0698], ["N", 0.6667, 0.8333, 0.0698], ["N", 0.5, 0.0, 0.0698], ["N", 0.6667, 0.3333, 0.0698], ["N", 0.8333, 0.6667, 0.0698], ["N", 0.8333, 0.1667, 0.0698], ["Ga", 0.0, 0.5, 0.1119], ["Ga", 0.1667, 0.8333, 0.1119], ["Ga", 0.0, 0.0, 0.1119], ["Ga", 0.1667, 0.3333, 0.1119], ["Ga", 0.3333, 0.6667, 0.1119], ["Ga", 0.3333, 0.1667, 0.1119], ["Ga", 0.5, 0.5, 0.1119], ["Ga", 0.6667, 0.8333, 0.1119], ["Ga", 0.5, 0.0, 0.1119], ["Ga", 0.6667, 0.3333, 0.1119], ["Ga", 0.8333, 0.6667, 0.1119], ["Ga", 0.8333, 0.1667, 0.1119], ["N", 0.1667, 0.6667, 0.1257], ["N", 0.3333, 1.0, 0.1257], ["N", 0.1667, 0.1667, 0.1257], ["N", 0.3333, 0.5, 0.1257], ["N", 0.5, 0.8333, 0.1257], ["N", 0.5, 0.3333, 0.1257], ["N", 0.6667, 0.6667, 0.1257], ["N", 0.8333, 1.0, 0.1257], ["N", 0.6667, 0.1667, 0.1257], ["N", 0.8333, 0.5, 0.1257], ["N", 0.0, 0.8333, 0.1257], ["N", 1.0, 0.3333, 0.1257], ["Ga", 0.1667, 0.6667, 0.1679], ["Ga", 0.3333, 1.0, 0.1679], ["Ga", 0.1667, 0.1667, 0.1679], ["Ga", 0.3333, 0.5, 0.1679], ["Ga", 0.5, 0.8333, 0.1679], ["Ga", 0.5, 0.3333, 0.1679], ["Ga", 0.6667, 0.6667, 0.1679], ["Ga", 0.8333, 1.0, 0.1679], ["Ga", 0.6667, 0.1667, 0.1679], ["Ga", 0.8333, 0.5, 0.1679], ["Ga", 0.0, 0.8333, 0.1679], ["Ga", 1.0, 0.3333, 0.1679], ["N", 0.0, 0.5, 0.1817], ["N", 0.1667, 0.8333, 0.1817], ["N", 0.0, 0.0, 0.1817], ["N", 0.1667, 0.3333, 0.1817], ["N", 0.3333, 0.6667, 0.1817], ["N", 0.3333, 0.1667, 0.1817], ["N", 0.5, 0.5, 0.1817], ["N", 0.6667, 0.8333, 0.1817], ["N", 0.5, 0.0, 0.1817], ["N", 0.6667, 0.3333, 0.1817], ["N", 0.8333, 0.6667, 0.1817], ["N", 0.8333, 0.1667, 0.1817], ["Ga", 0.0, 0.5, 0.2239], ["Ga", 0.1667, 0.8333, 0.2239], ["Ga", 0.0, 0.0, 0.2239], ["Ga", 0.1667, 0.3333, 0.2239], ["Ga", 0.3333, 0.6667, 0.2239], ["Ga", 0.3333, 0.1667, 0.2239], ["Ga", 0.5, 0.5, 0.2239], ["Ga", 0.6667, 0.8333, 0.2239], ["Ga", 0.5, 0.0, 0.2239], ["Ga", 0.6667, 0.3333, 0.2239], ["Ga", 0.8333, 0.6667, 0.2239], ["Ga", 0.8333, 0.1667, 0.2239], ["N", 0.1667, 0.6667, 0.2377], ["N", 0.3333, 1.0, 0.2377], ["N", 0.1667, 0.1667, 0.2377], ["N", 0.3333, 0.5, 0.2377], ["N", 0.5, 0.8333, 0.2377], ["N", 0.5, 0.3333, 0.2377], ["N", 0.6667, 0.6667, 0.2377], ["N", 0.8333, 1.0, 0.2377], ["N", 0.6667, 0.1667, 0.2377], ["N", 0.8333, 0.5, 0.2377], ["N", 0.0, 0.8333, 0.2377], ["N", 1.0, 0.3333, 0.2377], ["H", 0.3333, 1.0, 0.2597], ["H", 0.1667, 0.1667, 0.2597], ["H", 0.3333, 0.5, 0.2597], ["H", 0.5, 0.8333, 0.2597], ["H", 0.6667, 0.6667, 0.2597], ["H", 0.6667, 0.1667, 0.2597], ["H", 0.8333, 0.5, 0.2597], ["H", 0.0, 0.8333, 0.2597], ["H", 1.0, 0.3333, 0.2597], ["O", 0.5795, 0.0502, 0.8217], ["Zn", 0.3293, 0.9855, 0.6643], ["Hf", 0.2939, 0.3419, 0.7672], ["O", 0.3391, 0.8376, 0.689], ["Hf", 0.0004, 0.824, 0.6699], ["Hf", 0.5177, 0.1913, 0.934], ["O", 0.3342, 0.1627, 0.646], ["O", 0.0281, 0.7366, 0.8499], ["O", 0.1857, 0.2017, 0.914], ["Hf", 0.6725, 0.9941, 0.9327], ["Zn", 0.8902, 0.8935, 0.7831], ["O", 0.8276, 0.7062, 0.7915], ["O", 0.6649, 0.8535, 0.9612], ["O", 0.6599, 0.3303, 0.644], ["O", 0.5107, 0.0119, 0.959], ["O", 0.7903, 0.9635, 0.8046], ["O", 0.6654, 0.4943, 0.6916], ["O", 0.8421, 0.2941, 0.7014], ["O", 0.3255, 0.7006, 0.9627], ["Zn", 0.6307, 0.6374, 0.7782], ["Hf", 0.8838, 0.9251, 0.8838], ["O", 0.8735, 0.5156, 0.9036], ["Zn", 0.6102, 0.6267, 0.8762], ["Hf", 0.1577, 0.162, 0.6721], ["O", 0.1801, 0.8709, 0.9597], ["O", 0.6738, 0.7804, 0.7466], ["O", 0.1721, 0.5007, 0.6948], ["Zn", 0.6166, 0.4388, 0.732], ["Zn", 0.2146, 0.8154, 0.8338], ["O", 0.0244, 0.3113, 0.8359], ["Zn", 0.0184, 0.7093, 0.8914], ["O", 0.1875, 0.8159, 0.7429], ["O", 0.8217, 0.2205, 0.7947], ["O", 0.2905, 0.9411, 0.7986], ["Hf", 0.4911, 0.3486, 0.833], ["O", 0.1776, 0.6624, 0.8054], ["Zn", 0.8446, 0.5249, 0.6698], ["O", 0.0477, 0.3405, 0.9055], ["O", 0.6664, 0.3282, 0.9609], ["O", 0.3347, 0.3618, 0.8535], ["Hf", 0.661, 0.1658, 0.7222], ["O", 0.178, 0.3255, 0.6447], ["Zn", 0.0263, 0.316, 0.7098], ["Zn", 0.8361, 0.9984, 0.6611], ["Hf", 0.3661, 0.3891, 0.9318], ["O", 0.717, 0.0032, 0.8627], ["O", 0.8034, 0.7944, 0.8498], ["Hf", 0.5525, 0.0444, 0.8642], ["O", 0.369, 0.8621, 0.8602], ["O", 0.9754, 0.9644, 0.7471], ["O", 0.4853, 0.4867, 0.7485], ["O", 0.0147, 0.1037, 0.863], ["O", 0.1088, 0.2961, 0.7469], ["O", 0.2743, 0.4688, 0.7919], ["O", 0.5045, 0.523, 0.9603], ["Zn", 0.6601, 0.8411, 0.8351], ["Zn", 0.9608, 0.2458, 0.7706], ["O", 0.4902, 0.6621, 0.6909], ["Hf", 0.8398, 0.6396, 0.8308], ["O", 0.158, 0.9945, 0.6919], ["O", 0.4926, 0.812, 0.7879], ["O", 0.3395, 0.0195, 0.916], ["Hf", 0.5093, 0.32, 0.6703], ["Hf", 0.4049, 0.1253, 0.7805], ["O", 0.7103, 0.7584, 0.9051], ["O", 0.8193, 0.6653, 0.9605], ["O", 0.8577, 0.0421, 0.9148], ["Hf", 0.3245, 0.8358, 0.9374], ["Zn", 0.8233, 0.5066, 0.9456], ["O", 0.1903, 0.6933, 0.907], ["O", 0.5162, 0.3512, 0.9134], ["Hf", 0.353, 0.6829, 0.882], ["O", 0.0267, 0.8866, 0.9036], ["Hf", 0.8128, 0.9457, 0.7236], ["O", 0.0054, 0.6745, 0.6938], ["Hf", 0.5113, 0.8466, 0.6691], ["Hf", 0.3209, 0.4988, 0.6695], ["O", 0.4956, 0.4894, 0.6457], ["Hf", 0.1439, 0.3148, 0.8688], ["Zn", 0.0541, 0.4903, 0.8248], ["O", 0.4889, 0.8551, 0.9108], ["O", 0.1917, 0.3487, 0.9602], ["Zn", 0.7592, 0.3553, 0.7889], ["O", 0.3047, 0.1575, 0.7485], ["O", 0.9871, 0.1301, 0.6942], ["O", 0.0118, 0.0024, 0.6437], ["O", 0.6702, 0.5073, 0.8579], ["O", 0.3111, 0.6687, 0.741], ["O", 0.6376, 0.1424, 0.9079], ["O", 0.6593, 0.8278, 0.644], ["Hf", 0.304, 0.7801, 0.776], ["O", 0.6582, 0.9753, 0.6973], ["O", 0.355, 0.6617, 0.6437], ["Zn", 0.1535, 0.974, 0.7359], ["O", 0.5497, 0.2279, 0.8604], ["O", 0.835, 0.6757, 0.6446], ["O", 0.8337, 0.1598, 0.9598], ["O", 0.5689, 0.2812, 0.8006], ["O", 0.9872, 0.4973, 0.9591], ["O", 0.034, 0.0439, 0.9601], ["Zn", 0.6631, 0.6633, 0.6693], ["Zn", 0.8685, 0.1293, 0.8354], ["O", 0.6943, 0.3339, 0.7467], ["O", 0.9563, 0.4727, 0.6453], ["Zn", 0.8269, 0.2882, 0.6602], ["O", 0.519, 0.0487, 0.7574], ["O", 0.8318, 0.8395, 0.6886], ["O", 0.8764, 0.4901, 0.8168], ["O", 0.332, 0.3294, 0.6892], ["O", 0.5536, 0.5313, 0.8119], ["O", 0.7789, 0.0877, 0.7461], ["Zn", 0.373, 0.5378, 0.8262], ["Hf", 0.188, 0.6908, 0.7107], ["O", 0.1541, 0.8457, 0.6432], ["Zn", 0.6891, 0.3855, 0.8863], ["Zn", 0.0446, 0.5001, 0.9202], ["Hf", 0.6473, 0.0128, 0.7858], ["O", 0.8148, 0.1356, 0.6412], ["O", 0.5224, 0.1794, 0.6953], ["Zn", 0.6756, 0.6939, 0.944], ["Zn", 0.4783, 0.6616, 0.7337], ["Hf", 0.0148, 0.2059, 0.9381], ["O", 0.3683, 0.5269, 0.9046], ["Hf", 0.1687, 0.0202, 0.9329], ["O", 0.4841, 0.9779, 0.6431], ["O", 0.3267, 0.2426, 0.8011], ["O", 0.2071, 0.5336, 0.8582], ["O", 0.4991, 0.6893, 0.8531], ["O", 0.3476, 0.188, 0.9586]]}, "structure_after_r2scan": {"lattice_angstrom": [[9.567, 5.524, 0.0], [-9.567, 5.524, 0.0], [0.0, 0.0, 46.404]], "sites_fractional": [["Ga", 0.9963, 0.4954, 0.6058], ["Ga", 0.1649, 0.8299, 0.604], ["Ga", 0.0006, 0.9958, 0.604], ["Ga", 0.1647, 0.3285, 0.6048], ["Ga", 0.3334, 0.6633, 0.6047], ["Ga", 0.3334, 0.1623, 0.605], ["Ga", 0.4985, 0.4954, 0.6056], ["Ga", 0.6641, 0.828, 0.6037], ["Ga", 0.4996, 0.9964, 0.6043], ["Ga", 0.6671, 0.3316, 0.6042], ["Ga", 0.8321, 0.6631, 0.6041], ["Ga", 0.8328, 0.1612, 0.6039], ["N", 0.1653, 0.6622, 0.5918], ["N", 0.3329, 0.9973, 0.5908], ["N", 0.1673, 0.1634, 0.5912], ["N", 0.3321, 0.4954, 0.5912], ["N", 0.4988, 0.8298, 0.5903], ["N", 0.498, 0.3295, 0.5911], ["N", 0.6642, 0.6611, 0.5911], ["N", 0.8329, 0.9939, 0.5905], ["N", 0.6662, 0.164, 0.591], ["N", 0.8328, 0.4981, 0.5905], ["N", 0.9981, 0.8294, 0.5902], ["N", 0.0002, 0.3309, 0.5911], ["Ga", 0.1664, 0.6658, 0.5492], ["Ga", 0.3334, 1.0, 0.5488], ["Ga", 0.1671, 0.1666, 0.5489], ["Ga", 0.3334, 0.4994, 0.5491], ["Ga", 0.4997, 0.833, 0.5486], ["Ga", 0.4996, 0.333, 0.549], ["Ga", 0.6662, 0.6657, 0.5489], ["Ga", 0.8334, 0.9992, 0.5486], ["Ga", 0.6665, 0.1665, 0.5489], ["Ga", 0.8336, 0.5, 0.5487], ["Ga", 0.9996, 0.8328, 0.5485], ["Ga", 0.0004, 0.3336, 0.549], ["N", 0.0, 0.5, 0.5349], ["N", 0.1667, 0.8333, 0.5349], ["N", 0.0, 0.0, 0.5349], ["N", 0.1667, 0.3333, 0.5349], ["N", 0.3333, 0.6667, 0.5349], ["N", 0.3333, 0.1667, 0.5349], ["N", 0.5, 0.5, 0.5349], ["N", 0.6667, 0.8333, 0.5349], ["N", 0.5, 0.0, 0.5349], ["N", 0.6667, 0.3333, 0.5349], ["N", 0.8333, 0.6667, 0.5349], ["N", 0.8333, 0.1667, 0.5349], ["Ga", 0.0, 0.5, 0.4927], ["Ga", 0.1667, 0.8333, 0.4927], ["Ga", 0.0, 0.0, 0.4927], ["Ga", 0.1667, 0.3333, 0.4927], ["Ga", 0.3333, 0.6667, 0.4927], ["Ga", 0.3333, 0.1667, 0.4927], ["Ga", 0.5, 0.5, 0.4927], ["Ga", 0.6667, 0.8333, 0.4927], ["Ga", 0.5, 0.0, 0.4927], ["Ga", 0.6667, 0.3333, 0.4927], ["Ga", 0.8333, 0.6667, 0.4927], ["Ga", 0.8333, 0.1667, 0.4927], ["N", 0.1667, 0.6667, 0.4789], ["N", 0.3333, 1.0, 0.4789], ["N", 0.1667, 0.1667, 0.4789], ["N", 0.3333, 0.5, 0.4789], ["N", 0.5, 0.8333, 0.4789], ["N", 0.5, 0.3333, 0.4789], ["N", 0.6667, 0.6667, 0.4789], ["N", 0.8333, 1.0, 0.4789], ["N", 0.6667, 0.1667, 0.4789], ["N", 0.8333, 0.5, 0.4789], ["N", 0.0, 0.8333, 0.4789], ["N", 1.0, 0.3333, 0.4789], ["Ga", 0.1667, 0.6667, 0.4367], ["Ga", 0.3333, 1.0, 0.4367], ["Ga", 0.1667, 0.1667, 0.4367], ["Ga", 0.3333, 0.5, 0.4367], ["Ga", 0.5, 0.8333, 0.4367], ["Ga", 0.5, 0.3333, 0.4367], ["Ga", 0.6667, 0.6667, 0.4367], ["Ga", 0.8333, 1.0, 0.4367], ["Ga", 0.6667, 0.1667, 0.4367], ["Ga", 0.8333, 0.5, 0.4367], ["Ga", 0.0, 0.8333, 0.4367], ["Ga", 1.0, 0.3333, 0.4367], ["N", 0.0, 0.5, 0.4229], ["N", 0.1667, 0.8333, 0.4229], ["N", 0.0, 0.0, 0.4229], ["N", 0.1667, 0.3333, 0.4229], ["N", 0.3333, 0.6667, 0.4229], ["N", 0.3333, 0.1667, 0.4229], ["N", 0.5, 0.5, 0.4229], ["N", 0.6667, 0.8333, 0.4229], ["N", 0.5, 0.0, 0.4229], ["N", 0.6667, 0.3333, 0.4229], ["N", 0.8333, 0.6667, 0.4229], ["N", 0.8333, 0.1667, 0.4229], ["Ga", 0.0, 0.5, 0.3808], ["Ga", 0.1667, 0.8333, 0.3808], ["Ga", 0.0, 0.0, 0.3808], ["Ga", 0.1667, 0.3333, 0.3808], ["Ga", 0.3333, 0.6667, 0.3808], ["Ga", 0.3333, 0.1667, 0.3808], ["Ga", 0.5, 0.5, 0.3808], ["Ga", 0.6667, 0.8333, 0.3808], ["Ga", 0.5, 0.0, 0.3808], ["Ga", 0.6667, 0.3333, 0.3808], ["Ga", 0.8333, 0.6667, 0.3808], ["Ga", 0.8333, 0.1667, 0.3808], ["N", 0.1667, 0.6667, 0.367], ["N", 0.3333, 1.0, 0.367], ["N", 0.1667, 0.1667, 0.367], ["N", 0.3333, 0.5, 0.367], ["N", 0.5, 0.8333, 0.367], ["N", 0.5, 0.3333, 0.367], ["N", 0.6667, 0.6667, 0.367], ["N", 0.8333, 1.0, 0.367], ["N", 0.6667, 0.1667, 0.367], ["N", 0.8333, 0.5, 0.367], ["N", 0.0, 0.8333, 0.367], ["N", 1.0, 0.3333, 0.367], ["H", 0.3333, 1.0, 0.345], ["H", 0.1667, 0.1667, 0.345], ["H", 0.3333, 0.5, 0.345], ["H", 0.5, 0.8333, 0.345], ["H", 0.6667, 0.6667, 0.345], ["H", 0.6667, 0.1667, 0.345], ["H", 0.8333, 0.5, 0.345], ["H", 0.0, 0.8333, 0.345], ["H", 1.0, 0.3333, 0.345], ["Ga", 0.002, 0.503, 0.9983], ["Ga", 0.1653, 0.8365, 0.0003], ["Ga", 0.0024, 0.0057, 0.9998], ["Ga", 0.1723, 0.3396, 0.0001], ["Ga", 0.3326, 0.6707, 0.0012], ["Ga", 0.336, 0.1723, 0.9995], ["Ga", 0.5023, 0.5062, 0.0003], ["Ga", 0.6666, 0.8386, 0.0008], ["Ga", 0.5019, 0.0024, 0.0004], ["Ga", 0.6677, 0.3354, 0.0005], ["Ga", 0.8323, 0.6692, 0.9999], ["Ga", 0.8333, 0.1695, 0.9997], ["N", 0.1636, 0.6698, 0.0141], ["N", 0.3354, 0.0046, 0.0132], ["N", 0.1703, 0.1713, 0.0138], ["N", 0.3353, 0.5051, 0.0141], ["N", 0.5006, 0.8376, 0.0146], ["N", 0.5014, 0.3379, 0.0136], ["N", 0.6672, 0.672, 0.0141], ["N", 0.836, 0.0043, 0.0137], ["N", 0.6677, 0.1683, 0.0139], ["N", 0.8346, 0.5023, 0.0135], ["N", 0.9995, 0.8376, 0.0133], ["N", 0.0022, 0.3357, 0.0128], ["Ga", 0.1655, 0.6667, 0.0558], ["Ga", 0.3338, 0.0007, 0.0556], ["Ga", 0.1673, 0.1673, 0.0558], ["Ga", 0.3336, 0.5005, 0.056], ["Ga", 0.5002, 0.834, 0.0562], ["Ga", 0.5001, 0.3339, 0.0557], ["Ga", 0.6668, 0.6673, 0.0559], ["Ga", 0.8339, 0.0007, 0.0558], ["Ga", 0.667, 0.1667, 0.0559], ["Ga", 0.834, 0.5005, 0.0555], ["Ga", 0.9997, 0.8338, 0.0556], ["Ga", 0.0003, 0.3339, 0.0553], ["N", 0.0, 0.5, 0.0698], ["N", 0.1667, 0.8333, 0.0698], ["N", 0.0, 0.0, 0.0698], ["N", 0.1667, 0.3333, 0.0698], ["N", 0.3333, 0.6667, 0.0698], ["N", 0.3333, 0.1667, 0.0698], ["N", 0.5, 0.5, 0.0698], ["N", 0.6667, 0.8333, 0.0698], ["N", 0.5, 0.0, 0.0698], ["N", 0.6667, 0.3333, 0.0698], ["N", 0.8333, 0.6667, 0.0698], ["N", 0.8333, 0.1667, 0.0698], ["Ga", 0.0, 0.5, 0.1119], ["Ga", 0.1667, 0.8333, 0.1119], ["Ga", 0.0, 0.0, 0.1119], ["Ga", 0.1667, 0.3333, 0.1119], ["Ga", 0.3333, 0.6667, 0.1119], ["Ga", 0.3333, 0.1667, 0.1119], ["Ga", 0.5, 0.5, 0.1119], ["Ga", 0.6667, 0.8333, 0.1119], ["Ga", 0.5, 0.0, 0.1119], ["Ga", 0.6667, 0.3333, 0.1119], ["Ga", 0.8333, 0.6667, 0.1119], ["Ga", 0.8333, 0.1667, 0.1119], ["N", 0.1667, 0.6667, 0.1257], ["N", 0.3333, 1.0, 0.1257], ["N", 0.1667, 0.1667, 0.1257], ["N", 0.3333, 0.5, 0.1257], ["N", 0.5, 0.8333, 0.1257], ["N", 0.5, 0.3333, 0.1257], ["N", 0.6667, 0.6667, 0.1257], ["N", 0.8333, 1.0, 0.1257], ["N", 0.6667, 0.1667, 0.1257], ["N", 0.8333, 0.5, 0.1257], ["N", 0.0, 0.8333, 0.1257], ["N", 1.0, 0.3333, 0.1257], ["Ga", 0.1667, 0.6667, 0.1679], ["Ga", 0.3333, 1.0, 0.1679], ["Ga", 0.1667, 0.1667, 0.1679], ["Ga", 0.3333, 0.5, 0.1679], ["Ga", 0.5, 0.8333, 0.1679], ["Ga", 0.5, 0.3333, 0.1679], ["Ga", 0.6667, 0.6667, 0.1679], ["Ga", 0.8333, 1.0, 0.1679], ["Ga", 0.6667, 0.1667, 0.1679], ["Ga", 0.8333, 0.5, 0.1679], ["Ga", 0.0, 0.8333, 0.1679], ["Ga", 1.0, 0.3333, 0.1679], ["N", 0.0, 0.5, 0.1817], ["N", 0.1667, 0.8333, 0.1817], ["N", 0.0, 0.0, 0.1817], ["N", 0.1667, 0.3333, 0.1817], ["N", 0.3333, 0.6667, 0.1817], ["N", 0.3333, 0.1667, 0.1817], ["N", 0.5, 0.5, 0.1817], ["N", 0.6667, 0.8333, 0.1817], ["N", 0.5, 0.0, 0.1817], ["N", 0.6667, 0.3333, 0.1817], ["N", 0.8333, 0.6667, 0.1817], ["N", 0.8333, 0.1667, 0.1817], ["Ga", 0.0, 0.5, 0.2239], ["Ga", 0.1667, 0.8333, 0.2239], ["Ga", 0.0, 0.0, 0.2239], ["Ga", 0.1667, 0.3333, 0.2239], ["Ga", 0.3333, 0.6667, 0.2239], ["Ga", 0.3333, 0.1667, 0.2239], ["Ga", 0.5, 0.5, 0.2239], ["Ga", 0.6667, 0.8333, 0.2239], ["Ga", 0.5, 0.0, 0.2239], ["Ga", 0.6667, 0.3333, 0.2239], ["Ga", 0.8333, 0.6667, 0.2239], ["Ga", 0.8333, 0.1667, 0.2239], ["N", 0.1667, 0.6667, 0.2377], ["N", 0.3333, 1.0, 0.2377], ["N", 0.1667, 0.1667, 0.2377], ["N", 0.3333, 0.5, 0.2377], ["N", 0.5, 0.8333, 0.2377], ["N", 0.5, 0.3333, 0.2377], ["N", 0.6667, 0.6667, 0.2377], ["N", 0.8333, 1.0, 0.2377], ["N", 0.6667, 0.1667, 0.2377], ["N", 0.8333, 0.5, 0.2377], ["N", 0.0, 0.8333, 0.2377], ["N", 1.0, 0.3333, 0.2377], ["H", 0.3333, 1.0, 0.2597], ["H", 0.1667, 0.1667, 0.2597], ["H", 0.3333, 0.5, 0.2597], ["H", 0.5, 0.8333, 0.2597], ["H", 0.6667, 0.6667, 0.2597], ["H", 0.6667, 0.1667, 0.2597], ["H", 0.8333, 0.5, 0.2597], ["H", 0.0, 0.8333, 0.2597], ["H", 1.0, 0.3333, 0.2597], ["O", 0.5587, 0.0647, 0.8162], ["Zn", 0.3251, 0.975, 0.6649], ["Hf", 0.3048, 0.3216, 0.7678], ["O", 0.3373, 0.8268, 0.6901], ["Hf", 0.0005, 0.8122, 0.6709], ["Hf", 0.5145, 0.1835, 0.9334], ["O", 0.3376, 0.1582, 0.6463], ["O", 0.0223, 0.7296, 0.8503], ["O", 0.1841, 0.1961, 0.9136], ["Hf", 0.6643, 0.9847, 0.9317], ["Zn", 0.8906, 0.8835, 0.7828], ["O", 0.8332, 0.6952, 0.7914], ["O", 0.6609, 0.8488, 0.9611], ["O", 0.6616, 0.3441, 0.6435], ["O", 0.5072, 0.0066, 0.959], ["O", 0.7906, 0.9536, 0.8041], ["O", 0.6668, 0.4928, 0.6919], ["O", 0.8659, 0.2951, 0.7034], ["O", 0.3197, 0.6941, 0.9633], ["Zn", 0.64, 0.6242, 0.7764], ["Hf", 0.8808, 0.9127, 0.8845], ["O", 0.8704, 0.5083, 0.9041], ["Zn", 0.5716, 0.6008, 0.8804], ["Hf", 0.1571, 0.1529, 0.6726], ["O", 0.1768, 0.8675, 0.9603], ["O", 0.6757, 0.7705, 0.7465], ["O", 0.1724, 0.4861, 0.6969], ["Zn", 0.631, 0.4337, 0.732], ["Zn", 0.206, 0.811, 0.833], ["O", 0.0413, 0.3069, 0.8311], ["Zn", 0.0149, 0.7007, 0.8915], ["O", 0.1863, 0.7989, 0.7442], ["O", 0.8291, 0.2153, 0.7955], ["O", 0.2836, 0.9269, 0.7984], ["Hf", 0.4936, 0.3515, 0.8331], ["O", 0.1824, 0.648, 0.8076], ["Zn", 0.8337, 0.5055, 0.6666], ["O", 0.0455, 0.3327, 0.9052], ["O", 0.6612, 0.3205, 0.9608], ["O", 0.3346, 0.3624, 0.8539], ["Hf", 0.6786, 0.1709, 0.7223], ["O", 0.1745, 0.3199, 0.6453], ["Zn", 0.0336, 0.3005, 0.7183], ["Zn", 0.8303, 0.9888, 0.662], ["Hf", 0.3628, 0.383, 0.9319], ["O", 0.7038, 0.0029, 0.8576], ["O", 0.8088, 0.7976, 0.849], ["Hf", 0.5493, 0.0473, 0.8591], ["O", 0.3674, 0.8607, 0.8595], ["O", 0.9785, 0.9456, 0.7468], ["O", 0.4928, 0.475, 0.7491], ["O", 0.006, 0.099, 0.8638], ["O", 0.1109, 0.2741, 0.7534], ["O", 0.277, 0.4507, 0.7918], ["O", 0.4992, 0.5164, 0.9604], ["Zn", 0.6566, 0.8261, 0.8337], ["Zn", 0.0321, 0.2972, 0.7879], ["O", 0.4892, 0.6564, 0.6915], ["Hf", 0.8293, 0.6339, 0.8316], ["O", 0.1622, 0.9864, 0.6922], ["O", 0.497, 0.8154, 0.7895], ["O", 0.3347, 0.0121, 0.9163], ["Hf", 0.5112, 0.3164, 0.671], ["Hf", 0.4216, 0.1164, 0.7842], ["O", 0.7038, 0.7511, 0.9044], ["O", 0.813, 0.6586, 0.9607], ["O", 0.8496, 0.0335, 0.9137], ["Hf", 0.3182, 0.8284, 0.9378], ["Zn", 0.8186, 0.5005, 0.9457], ["O", 0.1844, 0.6883, 0.9075], ["O", 0.5111, 0.344, 0.9135], ["Hf", 0.3469, 0.6836, 0.8812], ["O", 0.0233, 0.8788, 0.9043], ["Hf", 0.8196, 0.9391, 0.7243], ["O", 0.0069, 0.6635, 0.6936], ["Hf", 0.5101, 0.8402, 0.6698], ["Hf", 0.3208, 0.4919, 0.6701], ["O", 0.4938, 0.4865, 0.6461], ["Hf", 0.1449, 0.3097, 0.8683], ["Zn", 0.0465, 0.4953, 0.8316], ["O", 0.4789, 0.8382, 0.9119], ["O", 0.1857, 0.3415, 0.9598], ["Zn", 0.7674, 0.351, 0.7901], ["O", 0.3145, 0.1426, 0.7515], ["O", 0.996, 0.1244, 0.6968], ["O", 0.0129, 0.9972, 0.6445], ["O", 0.6625, 0.5105, 0.8603], ["O", 0.3121, 0.6562, 0.7425], ["O", 0.6273, 0.1298, 0.9067], ["O", 0.6569, 0.8227, 0.6438], ["Hf", 0.3031, 0.7664, 0.7773], ["O", 0.6679, 0.9717, 0.6956], ["O", 0.3517, 0.6542, 0.6442], ["Zn", 0.1619, 0.9635, 0.7369], ["O", 0.5491, 0.2316, 0.8596], ["O", 0.837, 0.6705, 0.6445], ["O", 0.8303, 0.1538, 0.9594], ["O", 0.5787, 0.3031, 0.799], ["O", 0.9844, 0.4948, 0.9592], ["O", 0.0296, 0.0378, 0.9599], ["Zn", 0.664, 0.6577, 0.6699], ["Zn", 0.8756, 0.118, 0.8342], ["O", 0.7199, 0.3398, 0.747], ["O", 0.9713, 0.4785, 0.645], ["Zn", 0.9217, 0.3099, 0.6643], ["O", 0.5319, 0.0567, 0.7569], ["O", 0.8335, 0.8338, 0.6884], ["O", 0.868, 0.4777, 0.822], ["O", 0.3315, 0.3222, 0.6896], ["O", 0.5655, 0.5426, 0.8132], ["O", 0.7739, 0.0725, 0.7459], ["Zn", 0.3864, 0.5488, 0.8227], ["Hf", 0.1863, 0.6773, 0.7116], ["O", 0.1533, 0.8395, 0.6432], ["Zn", 0.6863, 0.386, 0.8864], ["Zn", 0.0394, 0.491, 0.92], ["Hf", 0.6589, 0.0161, 0.7844], ["O", 0.8422, 0.1459, 0.6426], ["O", 0.5375, 0.1872, 0.6967], ["Zn", 0.6714, 0.6894, 0.9438], ["Zn", 0.4797, 0.6497, 0.7341], ["Hf", 0.0082, 0.196, 0.9374], ["O", 0.3799, 0.5274, 0.9036], ["Hf", 0.1669, 0.0154, 0.933], ["O", 0.4826, 0.9717, 0.6436], ["O", 0.3301, 0.2298, 0.8036], ["O", 0.1865, 0.5223, 0.8622], ["O", 0.4898, 0.6851, 0.8526], ["O", 0.3443, 0.1835, 0.9586]]}, "definitions": "The barrier for holes is the channel's valence edge less the insulator's, and that for electrons is the insulator's conduction edge less the channel's. By our own rule, the glass's valence edge passes over one filled level for every 20 anions, which in oxides usually puts it 0.2 to 0.7 eV under the highest, and with nitrogen can put it further. Its conduction edge passes over up to as many empty levels that are spread over fewer than ten atoms.", "run_times": ["r²SCAN and HSE06 on the channel's crystal (4 atoms): 11 s on 16 vCPUs (Intel Xeon).", "melt, quench and vibrations of the glass with PET-MAD, 6 runs (115 atoms): 2,592 to 3,859 s each on 4 vCPUs (AMD EPYC).", "r²SCAN relaxation of the glass in the DFT code, 6 runs (115 atoms): 152 to 586 s each on 16 vCPUs (AMD EPYC, Intel Xeon).", "levels of the glass in the DFT code, once with HSE06 and twice with dielectric-dependent PBE0, 6 runs (115 atoms): 566 to 1,072 s each on 16 vCPUs (AMD EPYC, Intel Xeon).", "melt and quench of the insulator on the channel with PET-MAD, 10 runs (297 atoms): 714 to 2,907 s each on 16 vCPUs (AMD EPYC, Intel Xeon).", "r²SCAN relaxation of the stack in the DFT code, 10 runs (387 atoms): 479 to 3,977 s each on 16 vCPUs (AMD EPYC, Intel Xeon)."]}